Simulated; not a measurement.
{"formula": "KC8", "space_group": "Fddd", "property": "Seebeck coefficient against doping and temperature", "of": {"carriers": "electrons"}, "method": {"name": "Boltzmann equation at a constant relaxation time, on HSE06's bands with spin–orbit coupling, as our own script fitted them to its levels and r²SCAN's", "program": "The DFT code and BoltzTraP2 26.3.1", "known_error": "In our tests on five undoped semimetals at 300 K, it had the wrong sign in two, and missed the measured coefficients by 8 to 79 μV/K, while it gave another, Fe₂VAl, a false gap of about 1 eV. In later tests with the DFT code on ScAs and WSi₂, whose bands overlap by over 1 eV, it had the right signs, and missed their small coefficients by up to 7 μV/K. Our only test on a doped crystal whose bands overlap by over 0.1 eV in r²SCAN was Cu₃SbSe₄, which is really a semiconductor, and there it missed measured coefficients by up to 370 μV/K."}, "notes": ["Each mass is that of one parabolic band with as many electrons and the same conductivity or Seebeck coefficient. Those are of the electrons alone, and count the undoped crystal's own among them.", "While one sign of carrier conducts, the coefficient depends on how the relaxation time changes with energy, and not on its length. The second set of values has scattering in proportion to the density of states, which in doped crystals missed measurements by more, nearly always falling short, and sometimes had the wrong sign. Among undoped semimetals it had the measured sign in CoSi, NbP, NbAs, TaAs and ScAs, but on r²SCAN's bands not in Fe₂VAl.", "Doping only moves the Fermi level in the static crystal's bands, which is crude at 10²¹ per cm³. Phonon drag and polarons are left out, and whether the crystal can be so doped or so heated isn't calculated."], "caution": "Some of these results are doubtful; see the notes after them.", "values": {"seebeck_coefficient_microvolt_per_K": null}, "structure": {"origin_choice": 2, "cell": {"a": 4.952, "b": 8.578, "c": 21.233}, "sites": [["K", "8a", 0.125, 0.125, 0.125], ["C", "32h", 0.1249, 0.2917, 0.5012], ["C", "32h", 0.1248, 0.2917, 1]], "relaxed_in": "r²SCAN", "starting_structure": "a calculated one from the Materials Project"}, "ground_state": {"method": "r²SCAN", "program": "dft", "energy_above_hull_meV_per_atom": 0, "magnetic_order": "none"}, "notes_on_the_results": {"notes": ["The interpolation misses further points by about 20 meV, which is more than our check allows. So the figures are only a guide, and aren't counted as this crystal's values.", "The bands are r²SCAN's, corrected by a fit to HSE06's own levels at 46 k-points. Near the edges the fit misses a point that is left out of it by about 8 meV, on average.", "The bands have an overlap of 3.24 eV, against an overlap of 2.92 eV in r²SCAN with spin–orbit coupling. A narrow gap or an overlap can change much with the method, and these results with it. HSE06 was made self-consistent on a thin k-mesh, which can widen a narrow gap by about 0.05 eV.", "Within 0.3 eV of their bottom, the conduction bands have minima at a point near k = (0.67, 0, 0.17) (2 valleys). Here k is in the reciprocal axes of the conventional cell. Valleys with a barrier of under 15 meV between them count as one.", "BoltzTraP2 interpolated the bands from 829 k-points that symmetry leaves distinct, and misses further points in and around the overlap by about 20 meV.", "If the real crystal has a gap, even HSE06 may leave it too narrow or closed, since the structure was relaxed without one, which can move the bonds that set it.", "The undoped crystal's own electrons and holes change the coefficient by 10 μV/K or more up to 10²⁰ per cm³ at 300 K, up to 10²⁰ at 600 K and up to 10²⁰ at 900 K, and the second set's often at heavier doping and lower temperature too. Those values hang on the overlap, and on giving electrons and holes the same relaxation time.", "The undoped values hang on the overlap, and the coefficient above all on the assumption that electrons and holes have the same relaxation time. At 300 K the two sets disagree even in its sign, so the bands alone don't settle it.", "The values without an axis are for grains of all orientations side by side. It can conduct under 5% as well along c as it does at best, so the coefficient there is of little use, and a few carriers of the other sign can set it.", "The highest power factor is sought among the dopings of 10¹⁷ to 10²¹ per cm³ that give the coefficient the carriers' own sign, and leave the Fermi level within 0.5 eV of the overlap. At 600 and 900 K it is still rising at one of those limits. At 300, 600 and 900 K its coefficient is under 100 μV/K in size, so the carriers' own conduction of heat would leave a poor thermoelectric."]}, "run_times": {"this_property": ["r²SCAN+SOC single point with band energies, 10 runs (18 atoms, 240 k-points): from 16 s (bands at 16 k-points) to 71 s (bands at 128 k-points) on 16 vCPUs, summing to 6.9 min.", "Gaussian-process model of a hybrid's correction to the bands, 3 runs: 1 to 2 s each on 4 vCPUs (AMD EPYC), summing to 4 s.", "HSE06+SOC single point with band energies, 2 runs (18 atoms, 24 k-points, light settings): 63 s (bands at 20 k-points) and 74 s (bands at 16 k-points) on 16 vCPUs (AMD EPYC).", "BoltzTraP2, band interpolation and Boltzmann transport (18 atoms, 10 bands, 829 irreducible k-points): 44 s on 4 vCPUs (AMD EPYC).", "BoltzTraP2, band interpolation and search for valleys (18 atoms, 10 bands, 829 irreducible k-points): 33 s on 4 vCPUs (AMD EPYC).", "Together these used 2.5 vCPU-hours."]}}